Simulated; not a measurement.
{"formula": "Sr2MnMoO6", "space_group": "P2_1/c", "property": "lattice thermal conductivity", "of": {"temperature_K": 600}, "method": {"name": "the phonons' Boltzmann equation with three-phonon, four-phonon and isotope scattering but none by spins, and wave-like tunnelling between branches, on forces from r²SCAN+U", "program": "The DFT code, phono3py 4.13 and FourPhonon 1.3, with our own scripts for the force constants", "known_error": "In our tests near 300 K, some in PBEsol, crystals that were too anharmonic for this method or had imaginary modes came out at 0.3 to 4 times the measured value."}, "notes": ["The forces are those of the antiferromagnetic state that was calculated, at 0 K. Heat that the spins carry is left out, and so is their scattering of phonons. That scattering would lower the lattice's part, above all where the spins are disordered. In our test at 300 K, MnF₂, MnO and MnTe, and NiO and Fe₂O₃ with a U, came out at 0.7 to 1.4 times their measured conductivities, but Cr₂O₃ at 3.4 times.", "An element's sites are numbered in the order in which the structure lists them.", "Wavevectors q are in the reciprocal axes of the conventional cell.", "The remaining notes are on the crystal's structure and ground state.", "In our tests on oxides of divalent Mn or Ni, the gap in r²SCAN with a U was mostly too narrow, by up to 1.8 eV.", "r²SCAN+U can choose the wrong magnetic order, or give one to a crystal that really has none."], "caution": "Some of these results are doubtful; see the notes after them.", "values": {"conductivity_W_per_m_K": null}, "structure": {"cell": {"a": 5.662, "b": 5.676, "c": 9.788, "beta": 125.23}, "sites": [["Sr", "4e", 0.2543, 0.0281, 0.7495], ["Mn", "2a", 0, 0, 0], ["Mo", "2d", 0.5, 0, 0.5], ["O", "4e", 0.2011, 0.0128, 0.2642], ["O", "4e", 0.2655, 0.7047, 0.0321], ["O", "4e", 0.3317, 0.2317, 0.034]], "relaxed_in": "r²SCAN+U (U = 1.7 eV on Mn and 2.7 eV on Mo)", "starting_structure": "a measured one from the Crystallography Open Database"}, "ground_state": {"method": "r²SCAN+U", "program": "dft", "energy_above_hull_meV_per_atom": 0, "magnetic_order": "antiferromagnetic"}, "notes_on_the_results": {"notes": ["The conductivity isn't settled, since at 600 K the calculated widths of its phonons are on average 9.0% of their frequencies, and we trust this perturbation theory only up to 8%. The fitted force constants give no imaginary phonon.", "The solution itself came to 1.59 W/(m K), as a mean over directions. That and the figures below may be far off, and count as no values. In our tests, crystals that were too anharmonic mostly came out at 0.4 to 0.9 times their measured conductivities, but CuI at 4 times. The force constants were fitted to the forces in 36 randomly displaced supercells, with Born charges found by perturbation theory with PBEsol+U, on the crystal as relaxed in that, with a U of 3.9 eV on Mn and 4.38 eV on Mo.", "By direction, the solution came to 1.57 W/(m K) along a, 1.53 along b and 1.66 along c.", "The heat capacity is 3.04 MJ/(m³ K). In displacements as large as classical thermal motion's, the cubic forces are 24% of the harmonic ones. The strongest bonds set that figure, which says little of a loosely held atom. Over all the modes, most of which carry little heat, the phonons' widths are on average 9.0% of their frequencies. Four-phonon collisions make 19% of the scattering of those that carry the heat.", "Half of the heat is carried by phonons below 57 cm⁻¹, and nine tenths below 253, in a spectrum that reaches 756 and whose widest gap runs from 464 to 509. Half is carried by free paths of over 9.1 nm, in modes that hold 0.32% of the heat capacity. Half is carried by phonons that are faster than 3.0 km/s, and half by those that live longer than 2.9 ps. These medians follow whichever modes still carry the heat, so more scattering can raise them.", "By frequency, in steps of 50 cm⁻¹ from zero, the shares of the heat are 39, 35, 7, 6, 3, 1, 1 and 3%, with 5% above 400. By branch, counted from the lowest at each wavevector, the first 6 carry 18, 25, 25, 2, 2 and 1%, and the other 54 together 27%.", "These are the 8 modes with the largest shares of the heat on this mesh of 405 wavevectors, each with its number of equivalent wavevectors, its frequency, speed and lifetime, and their joint share: branch 3 at q = (1/9, 0, −1/5), ×2, 49 cm⁻¹, 6.4 km/s, 7.7 ps, 5.2%; branch 3 at q = (1/9, 0, 0), ×2, 51 cm⁻¹, 6.1 km/s, 6.8 ps, 4.4%; branch 2 at q = (0, 1/9, 0), ×2, 25 cm⁻¹, 3.7 km/s, 19 ps, 3.9%; branch 3 at q = (0, 1/9, 0), ×2, 39 cm⁻¹, 5.7 km/s, 7.2 ps, 3.4%; branch 3 at q = (0, 1/9, 1/5), ×4, 66 cm⁻¹, 5.6 km/s, 3.4 ps, 3.0%; branch 3 at q = (1/9, 1/9, −1/5), ×4, 61 cm⁻¹, 5.7 km/s, 3.1 ps, 2.8%; branch 3 at q = (1/9, 1/9, 0), ×4, 63 cm⁻¹, 5.5 km/s, 2.9 ps, 2.5%; branch 2 at q = (1/9, 1/9, 0), ×4, 34 cm⁻¹, 3.0 km/s, 9.4 ps, 2.4%. The modes nearest Γ also stand for the longer waves that the mesh misses, so their shares, and those of the lowest frequencies, depend on the mesh. The four-phonon rates are sampled at random, so the lifetime and share of a mode that is scattered mostly that way can be far off.", "It would be 14% higher without four-phonon scattering, the same with one isotope of each element, and the same by relaxation times, which treat every collision as resisting the flow. Tunnelling between modes gives 45% of it, or 0.71 W/(m K), which is left out of the shares of the heat above. Our own correction for the longest sound waves, which phono3py's mesh samples poorly, gives 10% of the conductivity. In grains of 100 nm, whose walls scatter every phonon, it is 1.45 W/(m K), or 91% as much. Of the heat in those grains, tunnelling aside, half is carried below 62 cm⁻¹ and nine tenths below 341, and the lowest three branches carry 63%. With the bulk crystal's tunnelling, the conductivity within such a grain is 1.44 W/(m K) along a, 1.39 along b and 1.52 along c. Tunnelling isn't calculated again for the mean values without four-phonon scattering, with one isotope of each element and in grains, but is held at 0.71 W/(m K).", "By the fitted force constants, the lowest optical mode at Γ is 89 cm⁻¹, with 69% of its kinetic energy on Sr, 17% on Mo and 12% on O; and the lowest mode of the waves that double the cell, at q = (1/2, 0, 0), is 62 cm⁻¹, with 62% of its kinetic energy on Sr, 21% on O (11% on O1) and 17% on Mo.", "At 600 K its phonons are strongly damped. Heat then also shifts their frequencies, which is left out, and can change the value by a third or more.", "A separate calculation of its harmonic spectrum, by frozen waves, found no imaginary mode at its own wavevectors."]}, "run_times": {"this_property": ["Drawing of randomly displaced supercells: 3 s on 4 vCPUs (Intel Xeon).", "r²SCAN+U single point, 40 runs (spin-polarised): from 57 s (120 atoms, 6 k-points) to 4.2 min (200 atoms, 2×2×2 k-mesh) on 16 vCPUs (AMD EPYC), summing to 74 min.", "PBEsol+U single point (40 atoms, 16 k-points, spin-polarised): 37 s on 4 vCPUs (AMD EPYC).", "PBEsol+U single point (40 atoms, 80 k-points, spin-polarised): 29 s on 16 vCPUs (AMD EPYC).", "PBEsol+U relaxation (40 atoms, 16 k-points, spin-polarised, 6 steps): 24 s on 16 vCPUs (AMD EPYC).", "PBEsol+U single point with band energies, 2 runs (40 atoms, 80 k-points, spin-polarised): 39 s (bands at 23 k-points) and 74 s (bands at 72 k-points) on 16 vCPUs (AMD EPYC).", "PBEsol+U DFPT permittivity and Born charges with their ground state (40 atoms, 32 k-points, 128-point k-mesh for the field's response in a reduced basis, spin-polarised): 9.8 min on 32 vCPUs (AMD EPYC).", "phono3py and FourPhonon, phonon Boltzmann transport with three-phonon scattering and randomly sampled four-phonon processes, after a fit of force constants to given forces (20 atoms, 405 three-phonon q-points): 6.4 min on 16 vCPUs (AMD EPYC).", "Together these used 28 vCPU-hours."]}}